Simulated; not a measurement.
{"reaction": "[ZnH(SH)]2 → 2 ZnH(SH)", "what": "Splitting the dimer of hydrido(sulfanyl)zinc, in the gas", "ligands": {"SH": "sulfanyl"}, "about": "Each species is calculated as one uncharged molecule in vacuum, in its lowest form found, whatever its form in a real solid, liquid or vapour. Molecules are chosen to fill series, and some have never been made.", "series": ["Splitting the dimer of Zn(SH)Z, in the gas", "Splitting the dimer of ZnHZ, in the gas"], "method": {"program": "The DFT code, in Gaussian basis sets, with all electrons and scalar relativity (X2C).", "structures": "Shapes, conformers and spins were searched with the learned potential OrbMol-v2. The lowest few of each spin were then relaxed in PBE0-D3(BJ), which also gave the harmonic vibrations. That used x2c-TZVPPall on C and H, and the energies' basis on other atoms.", "energies": "Single points on those structures, each with a search for lower electronic states, in x2c-TZVPPall (quadruple zeta from K on) with added diffuse functions, and with no counterpoise correction. Open shells are unrestricted, and so is a singlet where that lowers it. Each species has the spin that is lowest in ωB97M-V, which is the main method. ωB97M(2) is a double hybrid.", "CCSD(T)": "On restricted Hartree–Fock orbitals, in x2c-TZVPPall, plus MP2's change on going to x2c-QZVPPall with added diffuse functions. Hf to Hg instead have cc-pwCVTZ-PP and cc-pwCVQZ-PP, with core potentials. The valence is correlated, with any shells just under it, and the rest is frozen. It isn't extrapolated to a complete basis.", "thermal_terms": "An ideal gas at 1 bar, of rigid rotors with PBE0-D3(BJ)'s unscaled harmonic vibrations. The entropy of modes under about 100 cm⁻¹ is damped by Grimme's formula. Only one conformer counts, so entropies and free energies of floppy molecules are rough. All the methods share these terms, and the spin–orbit shift.", "charges_and_bond_orders": "Intrinsic charges and spin populations come from the DFT code's own form of intrinsic atomic orbitals, and bond orders are Wiberg–Mayer indices in similar orbitals.", "spin_orbit_coupling": "Only degenerate radicals' first-order lowering is counted, from their PBE0 orbitals, or for a free atom from the DFT code's built-in PBE atom."}, "check_against_measurements": "This reaction counts as unchecked, as the check had too few cases like it. On 20 measured enthalpies of splitting dimers (halides of Li, Na, K, Al, Ga, In, Sn and Fe, and Al2Me6), ωB97M-V is off by a mean of 5 kJ/mol (3.1%), and passes the marks that were set beforehand.", "check_of_the_search": "Of 139 random reactions that were searched again, with 2.5 times the effort and other random starts, 0 of 263 species and 2 of 32 saddles came out over 4 kJ/mol lower. The largest fall in a barrier was 41 kJ/mol (13%). The reaction enthalpies moved by a mean of 0.1 kJ/mol (0.04%). That leaves out 1 whose repeat hadn't ended.", "products_less_reactants": {"enthalpy_at_298_K_kJ_per_mol": {"ωB97M-V": 83.5, "PBE0-D3(BJ)": 90.7, "r²SCAN-D4": 91.7, "ωB97M(2)": 86.2, "CCSD(T)": 92.3}, "agreement": "The 5 values agree on its sign. They span 9 kJ/mol, or 10% of ωB97M-V's.", "its_parts_kJ_per_mol": {"ωB97M-V electronic energy": 88.4, "spin–orbit shift": 0.0, "PBE0-D3(BJ) zero-point energy": -5.2, "heating to 298 K": 0.4}, "PBE0-D3(BJ)_entropy_at_298_K_J_per_mol_K": 162, "ωB97M-V_Gibbs_energy_at_1_bar_kJ_per_mol": {"298 K": 35, "500 K": 2, "700 K": -30}, "D3(BJ)_dispersion's_part_of_PBE0's_value_kJ_per_mol": 12.9}, "ceilings_on_the_rate": {"method": "A rough ceiling, as no path was searched: the equilibrium constant, times the rate at which the two products would rejoin if every collision of hard spheres 5 Å across did so, and at most kT/h. A barrier to rejoining, a change of spin or the need to line up makes the real rate lower, perhaps by powers of ten. It's the forward rate alone, in the high-pressure limit, so a small molecule at a reactor's pressure can be far slower, and a surface far faster. The rates aren't checked against measurements, and an error of 10 kJ/mol changes one 8-fold at 300 °C. The methods share their entropies, whose error can be tenfold too, and isn't in the spread.", "200 °C": {"log10_of_the_rate_per_s": {"ωB97M-V": 8.7, "PBE0-D3(BJ)": 8.0, "r²SCAN-D4": 7.8, "ωB97M(2)": 8.4, "CCSD(T)": 7.8}, "spread_across_methods_in_powers_of_ten": 1.0, "in_ωB97M-V": {"set_by": "the products' parting", "ΔH_kJ_per_mol": 81, "log10_of_the_prefactor_of_exp(−ΔH/RT)_per_s": 17.7}}, "300 °C": {"log10_of_the_rate_per_s": {"ωB97M-V": 10.3, "PBE0-D3(BJ)": 9.6, "r²SCAN-D4": 9.6, "ωB97M(2)": 10.1, "CCSD(T)": 9.5}, "spread_across_methods_in_powers_of_ten": 0.8, "in_ωB97M-V": {"set_by": "the products' parting", "ΔH_kJ_per_mol": 79, "log10_of_the_prefactor_of_exp(−ΔH/RT)_per_s": 17.5}}, "400 °C": {"log10_of_the_rate_per_s": {"ωB97M-V": 11.4, "PBE0-D3(BJ)": 10.8, "r²SCAN-D4": 10.7, "ωB97M(2)": 11.2, "CCSD(T)": 10.7}, "spread_across_methods_in_powers_of_ten": 0.7, "in_ωB97M-V": {"set_by": "the products' parting", "ΔH_kJ_per_mol": 78, "log10_of_the_prefactor_of_exp(−ΔH/RT)_per_s": 17.4}}}, "species": [{"species": "[ZnH(SH)]2", "name": "hydrido(sulfanyl)zinc dimer", "formula": "H4S2Zn2", "spin": "singlet", "starts_relaxed": {"by the learned potential": 64, "by DFT, until clearly higher": 6}, "in_PBE0-D3(BJ)": {"bonds_to_the_centre": [{"ligand": "H", "count": 2, "distances_Å": {"Zn–H": 1.529}, "bond_order": 0.61, "relaxed_force_constant_N_per_m": 218, "ligand's_intrinsic_charge_e": -0.48}, {"ligand": "SH", "count": 2, "binds": "bridging", "distances_Å": {"Zn–S": [2.361, 2.362]}, "sum_of_those_bonds'_orders": 0.53, "ligand's_intrinsic_charge_e": -0.67}], "angles_degrees": {"H–Zn–S": [135, 136], "S–Zn–S": [89]}, "distance_between_the_centres_Å": 3.013, "bond_order_between_the_centres": 0.0, "centre's_charge_e": {"intrinsic": 1.15, "Bader": 0.83}, "dipole_moment_D": 0.27, "highest_filled_level_eV": -7.71, "orbital_gap_eV": 6.41, "zero_point_energy_kJ_per_mol": 84.4, "entropy_at_298_K_J_per_mol_K": 375, "strongest_harmonic_infrared_bands_[cm⁻¹,km/mol]": [[258, 85], [376, 92], [391, 84], [469, 160], [1932, 332]], "atoms_Å": "Zn 0.000 0.000 0.000; H -1.109 -1.029 0.221; S 1.985 0.087 -1.278; H 2.459 -1.159 -1.129; Zn 2.705 1.116 0.721; H 3.970 1.069 1.578; S 0.566 2.094 0.931; H 0.300 1.894 2.231"}}, {"species": "ZnH(SH)", "name": "hydrido(sulfanyl)zinc", "formula": "H2SZn", "spin": "singlet", "starts_relaxed": {"by the learned potential": 24, "by DFT, until clearly higher": 3}, "in_PBE0-D3(BJ)": {"bonds_to_the_centre": [{"ligand": "H", "count": 1, "distances_Å": {"Zn–H": 1.514}, "bond_order": 0.61, "relaxed_force_constant_N_per_m": 232, "ligand's_intrinsic_charge_e": -0.46}, {"ligand": "SH", "count": 1, "distances_Å": {"Zn–S": 2.155}, "bond_order": 0.49, "relaxed_force_constant_N_per_m": 213, "ligand's_intrinsic_charge_e": -0.64}], "angles_degrees": {"H–Zn–S": [179]}, "centre's_charge_e": {"intrinsic": 1.11, "Bader": 0.79}, "dipole_moment_D": 1.18, "highest_filled_level_eV": -7.35, "orbital_gap_eV": 6.53, "zero_point_energy_kJ_per_mol": 39.6, "entropy_at_298_K_J_per_mol_K": 268, "strongest_harmonic_infrared_bands_[cm⁻¹,km/mol]": [[404, 19], [428, 69], [456, 54], [643, 6], [1990, 130]], "atoms_Å": "Zn 0.000 0.000 0.000; H 1.349 -0.479 -0.492; S -1.904 0.711 0.715; H -2.566 -0.341 0.202"}}], "notes_on_the_results": {"remarks": ["The dimer is bridged by 2 SH."]}, "run_times": ["search over shapes, conformers and spins, with the learned potential OrbMol-v2, 2 runs (4 to 8 atoms): 19 to 85 s each on 4 vCPUs (AMD EPYC, Intel Xeon).", "PBE0-D3(BJ) relaxations and vibrations, in the DFT code, 2 runs (4 to 8 atoms): 75 to 634 s each on 4 vCPUs (AMD EPYC).", "single points in four functionals, with PBE0's charges and bond orders, in the DFT code, 2 runs (4 to 8 atoms): 41 to 117 s each on 4 vCPUs (AMD EPYC).", "CCSD(T) in a triple-zeta basis, and MP2 in a quadruple-zeta one, in the DFT code (8 atoms): 91 s on 16 vCPUs (AMD EPYC).", "CCSD(T) in a triple-zeta basis, and MP2 in a quadruple-zeta one, in the DFT code (4 atoms): 15 s on 4 vCPUs (AMD EPYC)."]}